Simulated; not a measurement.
{"formula": "RbNaTiO3", "space_group": "C2/c", "property": "lattice thermal conductivity", "of": {"temperature_K": 300}, "method": {"name": "the phonons' Boltzmann equation with three-phonon, four-phonon and isotope scattering, and wave-like tunnelling between branches, on forces from r²SCAN", "program": "The DFT code, phono3py 4.13 and FourPhonon 1.3, with our own scripts for the force constants", "known_error": "In our test of r²SCAN near 300 K on 44 crystals that are bonded in three dimensions, it lay typically 13% above single crystals' measured values and 50% above polycrystals', and one in ten was off by a factor of 2."}, "notes": ["The crystal is taken as perfectly ordered, and any mixing of its elements on one kind of site, as in a solid solution, would usually lower the conductivity, and greatly if their masses differ widely.", "The conductivity is a mean over directions, for the perfect lattice as it is at 0 K, whether or not that survives to this temperature.", "The force constants were fitted to the forces in 118 randomly displaced supercells, with Born charges found by perturbation theory with r²SCAN.", "The strongest bonds set the cubic forces' share, which says little of a loosely held atom.", "The carriers' medians are weighted by the heat that each mode carries, and that of the free path needn't be the product of the other two. These medians follow whichever modes still carry the heat, so more scattering can raise them.", "The carriers' speed along a direction is only its part that way, and the figures that name no direction are of the mean.", "Branches are counted from the lowest at each wavevector.", "The phonons' mesh has 810 wavevectors, and a listed mode's share of the heat is that of all its equivalent wavevectors together. The modes nearest Γ also stand for the longer waves that the mesh misses, so their shares, and those of the lowest frequencies, depend on the mesh. The four-phonon rates are sampled at random, so the lifetime and share of a mode that is scattered mostly that way can be far off.", "Tunnelling between branches is in the conductivity, and is left out of the shares of the heat and of the medians.", "An element's sites are numbered in the order in which the structure lists them.", "Wavevectors q are in the reciprocal axes of the conventional cell.", "The remaining notes are on the crystal's structure and ground state.", "In a wide-gap oxide of Ti, V, Nb, Ta, Mo or W, the gap in r²SCAN is typically 0 to 15% below the measured edge of absorption, by our tests."], "structure": {"cell": {"a": 5.879, "b": 10.965, "c": 5.54, "beta": 92.3}, "sites": [["Rb", "4e", 0, 0.2326, 0.25], ["Na", "4e", 0, 0.9244, 0.25], ["Ti", "4e", 0, 0.5517, 0.25], ["O", "4e", 0, 0.7118, 0.25], ["O", "8f", 0.2146, 0.4924, 0.4985]], "relaxed_in": "r²SCAN", "starting_structure": "a calculated one from the Materials Project"}, "values": {"conductivity_W_per_m_K": 4.4, "conductivity_by_axis_W_per_m_K": {"a": 3.3, "b": 2.9, "c": 7.1}, "isotopically_pure_conductivity_W_per_m_K": 4.4, "conductivity_in_100_nm_grains_W_per_m_K": 3.7, "conductivity_by_axis_within_one_100_nm_grain_W_per_m_K": {"a": 2.7, "b": 2.2, "c": 6.2}, "frequency_below_which_heat_is_carried_in_100_nm_grains_cm-1": {"50%": 100, "90%": 462}, "percent_of_heat_by_the_lowest_three_branches_in_100_nm_grains": 37, "lattice_thermal_diffusivity_mm2_per_s": 2.0, "isochoric_heat_capacity_MJ_per_m3_K": 2.24, "heat_carriers": {"median_free_path_nm": 9.0, "median_speed_km_per_s": 2.8, "median_lifetime_ps": 4.2, "percent_of_heat_capacity_that_carries_half_the_heat": 3.6}, "heat_carriers_along_the_best_direction": {"median_speed_km_per_s": 3.0, "median_lifetime_ps": 1.8, "percent_of_heat_capacity_that_carries_half_the_heat": 2.6}, "heat_carriers_along_the_worst_direction": {"median_speed_km_per_s": 2.1, "median_lifetime_ps": 7.7, "percent_of_heat_capacity_that_carries_half_the_heat": 0.56}, "frequency_below_which_heat_is_carried_cm-1": {"50%": 72, "90%": 448}, "percent_of_heat_by_frequency_cm-1": {"0 to 100": 57, "100 to 200": 16, "200 to 300": 6, "300 to 400": 9, "400 to 500": 7, "500 to 600": 4, "over 600": 2}, "percent_of_heat_by_branch": {"1": 17, "2": 20, "3": 7, "4": 8, "5": 3, "6": 2, "7 to 36": 43}, "modes_that_carry_the_most_heat": [{"branch": 4, "at": "q = (0, 0, 1/9)", "equivalent_wavevectors": 2, "frequency_cm-1": 49, "speed_km_per_s": 6.4, "lifetime_ps": 17, "percent_of_heat": 2.0}, {"branch": 4, "at": "q = (0, 1/5, 1/9)", "equivalent_wavevectors": 4, "frequency_cm-1": 54, "speed_km_per_s": 5.6, "lifetime_ps": 11, "percent_of_heat": 1.5}, {"branch": 2, "at": "q = (0, 0, 1/9)", "equivalent_wavevectors": 2, "frequency_cm-1": 19, "speed_km_per_s": 2.9, "lifetime_ps": 62, "percent_of_heat": 1.5}, {"branch": 3, "at": "q = (0, 1/5, 0)", "equivalent_wavevectors": 2, "frequency_cm-1": 31, "speed_km_per_s": 4.9, "lifetime_ps": 24, "percent_of_heat": 1.4}, {"branch": 2, "at": "q = (0, 1/5, 0)", "equivalent_wavevectors": 2, "frequency_cm-1": 16, "speed_km_per_s": 2.7, "lifetime_ps": 75, "percent_of_heat": 1.4}, {"branch": 2, "at": "q = (0, 1/5, 1/9)", "equivalent_wavevectors": 4, "frequency_cm-1": 31, "speed_km_per_s": 3.3, "lifetime_ps": 25, "percent_of_heat": 1.3}, {"branch": 2, "at": "q = (1/9, 1/5, 0)", "equivalent_wavevectors": 4, "frequency_cm-1": 28, "speed_km_per_s": 3.3, "lifetime_ps": 24, "percent_of_heat": 1.2}, {"branch": 2, "at": "q = (1/9, 0, 1/9)", "equivalent_wavevectors": 2, "frequency_cm-1": 37, "speed_km_per_s": 5.3, "lifetime_ps": 16, "percent_of_heat": 1.0}], "heat_capacity_weighted_anharmonic_linewidth_percent_of_frequency": 2.7, "cubic_forces_at_classical_thermal_displacements_percent_of_harmonic": 17, "four_phonon_percent_of_heat_carrying_phonons_scattering": 17, "tunnelling_percent_of_conductivity": 7}, "ground_state": {"method": "r²SCAN", "program": "dft", "energy_above_hull_meV_per_atom": 0, "magnetic_order": "none"}, "notes_on_the_results": {"notes": ["The conductivity would be 23% higher without four-phonon scattering, and 2% lower in the relaxation-time approximation.", "Our own correction for the longest sound waves, which phono3py's mesh samples poorly, gives 7% of the conductivity.", "The grains' walls are taken to scatter every phonon. The conductivity in grains includes 0.32 W/(m K) of tunnelling, which was calculated again with the walls' scattering added to the modes' widths. The values by axis within one grain include tunnelling.", "Tunnelling isn't calculated again for the mean values without four-phonon scattering and with one isotope of each element, but is held at 0.31 W/(m K).", "By the fitted force constants, the lowest optical mode at Γ is 36 cm⁻¹, moving the atoms mostly along a, with 55% of its kinetic energy on Rb and 36% on O (18% on O1 and 18% on O2); and the lowest mode of the waves that double the cell, at q = (0, 0, 1/2), is 25 cm⁻¹, moving the atoms mostly along a, with 55% of its kinetic energy on Rb, 27% on O (14% on O2 and 13% on O1) and 13% on Ti. Under 40 cm⁻¹ the fit can be off by tens of cm⁻¹, and can hide a weak instability. A mode can be low because its atoms are heavy, so these shares needn't show which atom is held most loosely.", "A separate calculation of its harmonic spectrum, by frozen waves, found no imaginary mode at its own wavevectors."]}, "run_times": {"this_property": ["Drawing of randomly displaced supercells: 2 s on 4 vCPUs (AMD EPYC).", "r²SCAN single point, 38 runs: from 9 s (48 atoms, 2×2×2 k-mesh) to 16 s (60 atoms, 2×2×2 k-mesh) on 16 vCPUs (AMD EPYC), summing to 7.4 min.", "r²SCAN single point, 84 runs: from 10 s (36 atoms, 4 k-points) to 34 s (60 atoms, 4 k-points) on 4 vCPUs, summing to 27 min.", "r²SCAN DFPT permittivity and Born charges with their ground state (12 atoms, 60 k-points, further k-points of its own for the field's response): 8 s on 16 vCPUs (AMD EPYC).", "phono3py and FourPhonon, phonon Boltzmann transport with three-phonon scattering and randomly sampled four-phonon processes, after a fit of force constants to given forces (12 atoms, 810 three-phonon q-points): 5.7 min on 16 vCPUs (Intel Xeon).", "Together these used 5.3 vCPU-hours."]}}